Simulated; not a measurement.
{"series": "The ions of ZnH₂₋ₙ(NCO)ₙ, in the gas", "what_changes": "the number of H ligands that NCO replaces, n", "about": "These values are gathered from the members' own records, and the series may have further members that aren't given here. A pair of members is compared in the methods that have both. The methods disagree on it if two put it in opposite orders, each by more than any stated margin, and it's otherwise too close to tell if one is within that margin. Signs are counted likewise. A percentage is null where the mean size is within the margin. Agreement between methods doesn't show that they're right.", "quantities": [{"quantity": "the vertical ionisation energy, in eV", "methods_and_checks": ["Single points in PySCF, in a triple-zeta basis with diffuse functions (quadruple zeta for CCSD(T)), on ωB97X-D3(BJ) structures, with a shared spin–orbit shift and, unless the value is vertical, zero-point energy. A member may never have been made. The check that follows covers only the members that are marked as within it. On 58 measured vertical ionisation energies of main-group molecules (all closed-shell, and mostly halides, hydrides and organics), ωB97M-V is off by a mean of 0.14 eV (1.3%), which passes the limit of 3% that was set beforehand, as do its trends."], "members": [{"member": "ZnH2", "ωB97M-V": 10.88, "PBE0-D3(BJ)": 10.65, "r²SCAN-D4": 10.68, "B2GP-PLYP-D3(BJ)": 10.71, "CCSD(T)": 10.8}, {"member": "Zn(NCO)2", "ωB97M-V": 10.94, "PBE0-D3(BJ)": 10.42, "r²SCAN-D4": 10.07, "B2GP-PLYP-D3(BJ)": 10.77, "CCSD(T)": 10.98}], "agreement": {"margin": 0.05, "all methods": {"on_each_member's_sign": {"agree": 2, "disagree": 0}, "on_each_pair's_order": {"agree": 0, "disagree": 1}}, "PBE0-D3(BJ) against ωB97M-V": {"on_each_member's_sign": {"agree": 2, "disagree": 0}, "on_each_pair's_order": {"agree": 0, "disagree": 1}, "mean_difference": -0.375, "mean_absolute_difference_as_percent_of_the_mean_size": 3.4, "mean_absolute_difference_in_changes_between_members_as_percent_of_their_mean_size": 483.3}, "r²SCAN-D4 against ωB97M-V": {"on_each_member's_sign": {"agree": 2, "disagree": 0}, "on_each_pair's_order": {"agree": 0, "disagree": 1}, "mean_difference": -0.535, "mean_absolute_difference_as_percent_of_the_mean_size": 4.9, "mean_absolute_difference_in_changes_between_members_as_percent_of_their_mean_size": 1116.7}, "B2GP-PLYP-D3(BJ) against ωB97M-V": {"on_each_member's_sign": {"agree": 2, "disagree": 0}, "on_each_pair's_order": {"agree": 1, "disagree": 0}, "mean_difference": -0.17, "mean_absolute_difference_as_percent_of_the_mean_size": 1.6, "mean_absolute_difference_in_changes_between_members_as_percent_of_their_mean_size": 0.0}, "CCSD(T) against ωB97M-V": {"on_each_member's_sign": {"agree": 2, "disagree": 0}, "on_each_pair's_order": {"agree": 1, "disagree": 0}, "mean_difference": -0.02, "mean_absolute_difference_as_percent_of_the_mean_size": 0.5, "mean_absolute_difference_in_changes_between_members_as_percent_of_their_mean_size": 200.0}}}, {"quantity": "the adiabatic ionisation energy, in eV", "methods_and_checks": ["Single points in PySCF, in a triple-zeta basis with diffuse functions (quadruple zeta for CCSD(T)), on ωB97X-D3(BJ) structures, with a shared spin–orbit shift and, unless the value is vertical, zero-point energy. A member may never have been made. Each ion has the lowest form that any start reached. Other isomers weren't searched for, and may lie lower. The check that follows covers only the members that are marked as within it. On 34 measured adiabatic ionisation energies of main-group molecules (mostly small hydrides, halides and alkyls, and none of Ga, In, Sn or Zn), ωB97M-V is off by a mean of 0.16 eV (1.6%), which passes the limit of 3% that was set beforehand, as do its trends."], "members": [{"member": "ZnH2", "ωB97M-V": 10.63, "PBE0-D3(BJ)": 10.42, "r²SCAN-D4": 10.46, "B2GP-PLYP-D3(BJ)": 10.5, "CCSD(T)": 10.62}, {"member": "Zn(NCO)2", "note": "In B2GP-PLYP-D3(BJ) the adiabatic ionisation energy is above the vertical one, by up to 0.24 eV in electronic energy, which a method's own lowest structures and states couldn't give. These are single points on ωB97X-D3(BJ)'s, so at least one of the two values is poor there.", "ωB97M-V": 10.83, "PBE0-D3(BJ)": 10.44, "r²SCAN-D4": 10.12, "B2GP-PLYP-D3(BJ)": 10.96, "CCSD(T)": 10.9}], "agreement": {"margin": 0.05, "all methods": {"on_each_member's_sign": {"agree": 2, "disagree": 0}, "on_each_pair's_order": {"agree": 0, "disagree": 1}}, "PBE0-D3(BJ) against ωB97M-V": {"on_each_member's_sign": {"agree": 2, "disagree": 0}, "on_each_pair's_order": {"agree": 0, "disagree": 0, "too_close_to_tell": 1}, "mean_difference": -0.3, "mean_absolute_difference_as_percent_of_the_mean_size": 2.8, "mean_absolute_difference_in_changes_between_members_as_percent_of_their_mean_size": 90.0}, "r²SCAN-D4 against ωB97M-V": {"on_each_member's_sign": {"agree": 2, "disagree": 0}, "on_each_pair's_order": {"agree": 0, "disagree": 1}, "mean_difference": -0.44, "mean_absolute_difference_as_percent_of_the_mean_size": 4.1, "mean_absolute_difference_in_changes_between_members_as_percent_of_their_mean_size": 270.0}, "B2GP-PLYP-D3(BJ) against ωB97M-V": {"on_each_member's_sign": {"agree": 2, "disagree": 0}, "on_each_pair's_order": {"agree": 1, "disagree": 0}, "mean_difference": 0.0, "mean_absolute_difference_as_percent_of_the_mean_size": 1.2, "mean_absolute_difference_in_changes_between_members_as_percent_of_their_mean_size": 130.0}, "CCSD(T) against ωB97M-V": {"on_each_member's_sign": {"agree": 2, "disagree": 0}, "on_each_pair's_order": {"agree": 1, "disagree": 0}, "mean_difference": 0.03, "mean_absolute_difference_as_percent_of_the_mean_size": 0.4, "mean_absolute_difference_in_changes_between_members_as_percent_of_their_mean_size": 40.0}}}, {"quantity": "the peak of the total cross section for ionisation by electrons, in Å²", "methods_and_checks": ["The binary-encounter-Bethe (BEB) model, on PySCF's Hartree–Fock orbitals with its threshold moved to DFT's ionisation energy, or on G₀W₀'s levels from ωB97X-D3(BJ). Both have core potentials beyond Ne. On 13 measured peak cross sections of main-group molecules (etchants, CO2 and halides of Si, Ga, Ge and Sn), BEB on Hartree–Fock's levels is off by a mean of 1.54 Å² (20.6%), and it misses the limits that were set beforehand (20% in values, 50% in their differences, and 85% of those with the right sign). On those 13, BEB on G₀W₀'s levels is off by 22.7%, and misses the limits too. On 7 more (alcohols, oxides of nitrogen and C2H2), which are too few to judge, the two are off by 12.5% and 20.6%, or 16.1% and 19.5% with a rough value for SiMe4."], "members": [{"member": "ZnH2", "BEB on Hartree–Fock's levels": 3.86, "BEB on G₀W₀'s levels": 4.09}, {"member": "Zn(NCO)2", "BEB on Hartree–Fock's levels": 10.5, "BEB on G₀W₀'s levels": 11.7}], "agreement": {"BEB on G₀W₀'s levels against BEB on Hartree–Fock's levels": {"on_each_member's_sign": {"agree": 2, "disagree": 0}, "on_each_pair's_order": {"agree": 1, "disagree": 0}, "mean_difference": 0.715, "mean_absolute_difference_as_percent_of_the_mean_size": 10.0, "mean_absolute_difference_in_changes_between_members_as_percent_of_their_mean_size": 14.6}}}, {"quantity": "the mean static electronic polarisability, in Å³", "methods_and_checks": ["ωB97M-V without its VV10 term, in PySCF, with all electrons in x2c-TZVPPall and diffuse functions. The polarisability is the electronic part alone, from the dipole in small static fields. The check that follows covers only the members that are marked as within it. On 16 measured polarisabilities (of hydrides, halides, three metallocenes and OsO4), ωB97M-V is off by a mean of 0.31 Å³ (3.6%), which passes the limit of 6% that was set beforehand, as do its trends."], "members": [{"member": "ZnH2", "ωB97M-V": 4.28}, {"member": "Zn(NCO)2", "ωB97M-V": 9.44}]}]}